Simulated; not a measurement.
{"formula": "C8H16N2O8S2", "space_group": "P2_1/c", "property": "relaxed structure and formation energy", "method": {"name": "r²SCAN+rVV10", "program": "dft", "known_error": "On molecular and organic crystals with hydrogen in our tests, none with a Hubbard U, it put 14 formation energies 0.1 eV per atom below their measured enthalpies, and made volumes 5% too small, on average. Its competing phases and elements may have used any of our builds. Put on one zero, their energies agreed within 0.13 meV per atom in nine of ten, but about one magnetic run in fifty ended in another state."}, "notes": ["The hull is built from a list of measured and predicted phases of these elements, in the same method. Most of those were relaxed by a learned potential and then loosely by DFT, which in a few left the potential's cell as it was.", "The formation energy leaves out zero-point energy, which matters with so much hydrogen, and in our tests those of compounds rich in N–H bonds lay 0.06 to 0.19 eV per atom below their measured enthalpies.", "The cohesive energy is relative to free atoms, and not to free molecules.", "An organic compound can lie far above the hull and still keep, since its bonds change only over high barriers.", "The groups are judged by their atoms' distances, and leave out bonds to metals.", "A label such as C1 counts that element's sites, in the structure's order.", "The formation energy is relative to graphite, H₂ molecules, O₂ molecules, N₂ molecules and orthorhombic S₈.", "Our list of phases has no other structure of this formula, so none was compared.", "In a crystal of molecules, the gap in r²SCAN+rVV10 was typically 35 to 45% narrower than by G₀W₀ in our tests."], "values": {"formation_energy_eV_per_atom": -0.586, "energy_above_hull_meV_per_atom": 153, "cohesive_energy_eV_per_atom": 4.41, "band_gap_eV": 2.78, "gap_is_direct": true, "least_direct_gap_eV": 2.78, "density_g_per_cm3": 1.65, "volume_Å3_per_atom": 9.27, "magnetic_order": "none", "covalent_groups_of_non_metals_per_formula_unit": {"C8H14N2": 1, "HSO4": 2}, "dimensions_of_bonding": 0, "is_polar": false, "nearest_neighbours_Å": {"H–O": 1.02, "H–N": 1.06, "C–H": 1.09, "C–N": 1.34, "O–S": 1.45}, "neighbours": {"C1 and C2": "1 N at 1.34 Å and 2 C at 1.39 to 1.48 Å", "C3 and C4": "3 H at 1.09 to 1.10 Å and 1 C at 1.48 Å", "H1, H2, H3, H4, H7 and H8": "1 C at 1.09 to 1.10 Å", "H5": "1 N at 1.06 Å, facing 1 O at 1.63 Å (N–H···O 168°)", "H6": "1 O at 1.02 Å, facing 1 O at 1.54 Å (O–H···O 178°)", "O1": "1 H at 1.02 Å and 1 S at 1.57 Å", "O2, O3 and O4": "1 S at 1.45 to 1.47 Å", "N": "1 H at 1.06 Å and 2 C at 1.34 Å (C–N–C 125°)", "S": "4 O (1 at 1.45, 2 at 1.47 and 1 at 1.57 Å)"}, "lowest_mixture_of_other_formulas": [{"formula": "(NH4)2SO4", "space_group": "Pna2_1", "share_of_atoms": 0.417, "formation_energy_eV_per_atom": -0.92, "structure_is_from": "the Materials Project"}, {"formula": "H2O", "space_group": "R-3", "share_of_atoms": 0.333, "formation_energy_eV_per_atom": -1.067, "structure_is_from": "the Materials Project"}, {"formula": "C", "share_of_atoms": 0.222}, {"formula": "S", "share_of_atoms": 0.028}], "energy_above_that_mixture_meV_per_atom": 153}, "structure": {"cell": {"a": 7.228, "b": 12.528, "c": 8.947, "beta": 124.55}, "sites": [["C", "4e", 0.0814, 0.0415, 0.1696], ["C", "4e", 0.0877, 0.0355, 0.9063], ["C", "4e", 0.1781, 0.0872, 0.3517], ["C", "4e", 0.1888, 0.0763, 0.8133], ["H", "4e", 0.045, 0.1136, 0.3661], ["H", "4e", 0.0581, 0.1087, 0.6804], ["H", "4e", 0.2673, 0.0105, 0.7878], ["H", "4e", 0.2723, 0.0255, 0.4547], ["H", "4e", 0.2744, 0.1365, 0.1223], ["H", "4e", 0.2481, 0.7478, 0.8466], ["H", "4e", 0.289, 0.154, 0.3787], ["H", "4e", 0.3142, 0.1373, 0.893], ["O", "4e", 0.2141, 0.7096, 0.7333], ["O", "4e", 0.2894, 0.6296, 0.1187], ["O", "4e", 0.2984, 0.6914, 0.5148], ["O", "4e", 0.4066, 0.2504, 0.1798], ["N", "4e", 0.159, 0.0725, 0.0713], ["S", "4e", 0.3565, 0.7402, 0.169]], "relaxed_in": "r²SCAN+rVV10", "before_relaxation": {"source": "a measured one from the Crystallography Open Database", "space_group": "P2_1/c", "cell": {"a": 7.647, "b": 12.41, "c": 9.092, "beta": 126.12}, "sites": [["C", "4e", 0.0783, 0.0421, 0.1683], ["C", "4e", 0.0874, 0.034, 0.9105], ["C", "4e", 0.1732, 0.0893, 0.3496], ["C", "4e", 0.1901, 0.075, 0.8226], ["H", "4e", 0.0574, 0.1178, 0.3547], ["H", "4e", 0.0803, 0.1109, 0.7077], ["H", "4e", 0.252, 0.0144, 0.7984], ["H", "4e", 0.2533, 0.0336, 0.443], ["H", "4e", 0.259, 0.12, 0.124], ["H", "4e", 0.264, 0.739, 0.832], ["H", "4e", 0.272, 0.1478, 0.3714], ["H", "4e", 0.3049, 0.1264, 0.9042], ["O", "4e", 0.2374, 0.7035, 0.7311], ["O", "4e", 0.2854, 0.6292, 0.1186], ["O", "4e", 0.3003, 0.696, 0.5067], ["O", "4e", 0.4095, 0.2461, 0.192], ["N", "4e", 0.1563, 0.0715, 0.0742], ["S", "4e", 0.3596, 0.7391, 0.1626]]}}, "measured": ["Measured at 173 K: a = 7.647 Å, b = 12.410 Å, c = 9.092 Å and β = 126.12° (Lu and Kochi, Crystal Growth & Design, 2009; COD 4508948). The relaxed volume is 4.3% smaller. In the measured cell, the relaxed fractional coordinates put every atom within 0.26 Å of its measured place."], "notes_on_the_results": {"notes": ["DFT reaches this structure both by itself and after a learned potential has taken the relaxation's first steps. No distortion of lower symmetry was looked for, except any that an order of spins or orbitals brings, so the crystal may be unstable against one.", "The strongest bonds, judged by their lengths, form separate C₈H₁₄N₂ and HSO₄ groups, and the shortest contact between those is H–O at 1.54 Å. That joins two of one kind of part, and not parts of different kinds. Between atoms other than H it is O–O at 2.55 Å.", "No moments survive from a start with parallel spins.", "The band gap is direct, at the zone-boundary point k = (0.5, 0, 0). Here k is in the reciprocal axes of the conventional cell."]}, "run_times": {"relaxation_and_ground_state": ["The learned potential PET-MAD, first guess at the structure, which DFT may not use (72 atoms): 36 s on 4 vCPUs (AMD EPYC).", "r²SCAN+rVV10 single point, 2 runs (72 atoms, 12 k-points, spin-polarised): 13 to 23 s each on 16 vCPUs (Intel Xeon).", "r²SCAN+rVV10 relaxation, 4 runs (72 atoms): from 12 s (20 k-points, 2 steps) to 85 s (12 k-points, 15 steps) on 16 vCPUs (Intel Xeon), summing to 3.0 min.", "r²SCAN+rVV10 single point with band energies, 3 runs (72 atoms, 20 k-points): from 23 s (bands at 10 k-points) to 39 s (bands at 69 k-points) on 16 vCPUs (Intel Xeon), summing to 1.7 min.", "Together these used 87 vCPU-minutes."]}}